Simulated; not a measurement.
{"formula": "Sc2CoPd", "space_group": "P4/mmm", "property": "optical response and colour of a metal", "method": {"name": "r²SCAN", "program": "dft", "known_error": "In our tests on 21 metals, its reflectance near 633 nm missed the measured one by 4 percentage points in the median, but by 19 to 28 in copper, TiN and AuAl₂, and in an earlier test by 38 in VN."}, "notes": ["The spectrum is that of independent particles, without local fields or spin–orbit coupling. The free electrons' damping isn't calculated, but taken as 0.1 eV. The transitions between bands are smeared by 0.1 eV, and their lifetimes, which would smooth peaks and dips, are left out.", "A reflectance is a flat surface's at normal incidence, and the colour is that of its mirror reflection in daylight. They and ε are means over polarisations. The film is free-standing and has that mean ε, and the sunlight is AM1.5G. The sphere is far smaller than the wavelength, and a value for a range is a mean over photon energy.", "These are the figures of the magnetic order that is given, and can change much with that order. The plasma energy and colour can be far off if the moments are false.", "The lowest plasmon is taken as the first energy at which ε₁ rises through zero with an ε₂ under 2, or under 5 if that zero is sharp. The strongest peak of energy loss can lie far higher. Over 8 eV ε₁ often grazes zero, so the plasmon can be many eV wide, and another zero could have counted. Its energy hasn't been tested against measurement.", "The remaining notes are on the crystal's structure and ground state.", "r²SCAN puts the magnetic metals Cr, Fe and Co too low in energy beside many of their compounds, so one that has been made can seem unstable, most of all where that element is among its competing phases.", "r²SCAN can give a metal moments that are too large, or that the real one lacks, and can choose the wrong order."], "caution": "The crystal's structure or ground state is in some doubt; see the notes after the results.", "structure": {"cell": {"a": 4.542, "c": 3.274}, "sites": [["Sc", "2e", 0, 0.5, 0.5], ["Co", "1a", 0, 0, 0], ["Pd", "1c", 0.5, 0.5, 0]], "relaxed_in": "r²SCAN", "starting_structure": "a calculated one from the Alexandria database"}, "values": {"unscreened_plasma_energy_of_free_electrons_eV": 4.65, "least_unscreened_plasma_energy_over_polarisations_eV": 4.25, "polarisation_of_plasmon_and_onset": "along c", "lowest_plasmon_eV": 12.23, "interband_onset_eV": null, "reflectance_percent": {"450 nm": 43, "550 nm": 47, "633 nm": 55, "650 nm": 55}, "permittivity_at_633_nm": {"ε1": -3.3, "ε2": 17}, "interband_ε2": {"0.5 eV": 20, "0.75 eV": 14, "1 eV": 22, "1.25 eV": 23, "1.5 eV": 20, "2 eV": 16, "3 eV": 10, "5 eV": 7.8}, "plasmonic_quality_−ε1/ε2_at_633_nm": 0.19, "colour_CIELAB": {"L*": 75, "a*": 4, "b*": 6, "C*": 7}, "sunlight_absorbed_by_an_opaque_piece_percent": 46, "daylight_through_a_10_nm_film_percent": 33, "width_of_hyperbolic_range_eV": 0.0, "absorption_of_a_small_sphere_in_water_um2_per_um3": {"400 to 700 nm": 19, "700 to 1350 nm": 6.7}, "mean_interband_ε2_from_800_to_2500_nm": 19}, "ground_state": {"method": "r²SCAN", "program": "dft", "energy_above_hull_meV_per_atom": 31, "magnetic_order": "antiferromagnetic"}, "notes_on_the_results": {"notes": ["The free electrons' plasma energy is 4.65 eV (4.2 across c and 5.4 along c). The plasmon is given for light polarised along c, where the crystal conducts best. That polarisation's ε₁ first rises through zero at 2.20 eV, but with an ε₂ of 11 that is too damped to count as a plasmon. The lowest zero that is sharp, or has little loss, is the plasmon at 12.23 eV.", "Up to 8 eV, the mean ε₂ of the transitions between bands has a local peak of 23 at 1.2 eV. For light polarised along c, the ε₂ of the transitions between bands is already over 1 at 0.3 eV, the lowest energy that is looked at, so no onset is given. A clear window, in which it stays under 1 just above the plasmon, is looked for only where the plasmon lies under 5 eV.", "At 633 nm, depending on the polarisation, it reflects 58% across c and 49% along c, a contrast of 8 points by the unrounded values.", "The absorption of a small sphere of it in water has no strong, clear peak between 0.5 and 5 eV, but rises to 66 μm² per μm³ by 5 eV. The sphere's plasmon needs ε₁ near −3.5 and a small ε₂.", "From 0.84 eV to 1.28 eV, ε₁ is negative for one polarisation and positive for another, and that is the widest of several such stretches. But to count as hyperbolic it has to be larger in size than ε₂ in both, and no such range is 0.05 eV wide. Within that stretch it comes nearest at 0.96 eV, where ε is 4.9 + 28i across c and −15 + 14i along c.", "The remaining notes are on the crystal's structure and ground state.", "The crystal lies 31 meV per atom above another structure of this formula, one from Alexandria in space group P4/mmm too but with its atoms arranged differently."]}, "run_times": {"this_property": ["r²SCAN single point with independent-particle optics (8 atoms, 1,584 k-points, 396-point k-mesh for the optics, 141 bands, k·p interpolation between the k-points, spin-polarised): 51 s on 16 vCPUs (AMD EPYC)."]}}